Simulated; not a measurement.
{"material": "amorphous Si₈₆Al₉P₅ oxide", "family": "silicate glasses and oxynitrides", "design": {"base": "Si", "second": "Al", "second_percent": 9, "third": "P", "third_percent": 5, "fourth": null, "fourth_percent": 0, "nitrogen": 0}, "nominal_atomic_percent": {"Al": 3.02, "O": 66.44, "P": 1.68, "Si": 28.86}, "method": "One cell of this glass, which learned potentials quenched from the melt and DFT then relaxed. One cell's values scatter about the glass's. Springs kept the hot anions from pairing. So fast a quench leaves more disorder than a real glass has, and the composition may really crystallise or unmix. VASP then calculated the cells in r²SCAN+rVV10 at one k-point, without spin. A cell counts as relaxed if no force is over 0.15 eV/Å. A learned potential proposes how the ions follow a strain or a field, and directions in which it slides are pinned. That can leave one cell's modulus a fifth too high. The moduli are Voigt's averages, an upper bound. Neighbours are counted within 1.32 times the cation's usual distance to its three nearest anions, and their means are over the cations. The mean bond length averages each kind of bond's median. The formation energy is from the elements' crystals and molecules, whose runs had their own cutoff and k-meshes, with no correction. The electrons' responses are plain r²SCAN's. The spectrum is of independent electrons on a finer mesh, with the empty bands raised by HSE06's shift. Tauc's line is fitted where α is 30,000 to 200,000 per cm, and no gap is given where it ends well below the cells' lowest transitions. The index is at 633 nm, from ε∞ in a finite field, with that spectrum's dispersion.", "check_against_measurements": {"summary": "Against measurements on dense films and bulk glasses of oxides and oxynitrides, this method's mean error, and its root-mean-square error in a change, were: density 1% low and 5% (45 cases); Young's modulus 18% low and 21% (29 cases); index 1% high and 3% (34 cases); dielectric constant κ 3% low and 37% (76 cases); Tauc gap 13% low and 23% (31 cases, and 1 with no value). Over amorphous materials of all sorts, they were 1% high and 2% for 50 bond lengths, and 1% high and 13% for 53 coordination numbers. No formation energy or thermal conductivity was compared.", "properties": {"density": {"bar": "met", "least_change_taken_as_resolved": "12%"}, "Young's modulus": {"bar": "missed, with an error in a change of 21% (23% among films), against a bar of 11% and 64% for predicting no change", "least_change_taken_as_resolved": "26%"}, "refractive index": {"bar": "missed, with an error in a change of 4.1% among films, against a bar of 3.5% and 19% for predicting no change", "least_change_taken_as_resolved": "7%"}, "dielectric constant κ": {"bar": "missed, with an error in a change of 37% (45% among films), against a bar of 15% and 90% for predicting no change", "least_change_taken_as_resolved": "57%"}, "Tauc gap": {"bar": "missed, with an error in a change of 23%, against a bar of 9% and 39% for predicting no change", "least_change_taken_as_resolved": "26%"}, "mean bond length": {"bar": "missed, with an error in a change of 2.7% among films, against a bar of 2% and 22% for predicting no change", "least_change_taken_as_resolved": "4%"}, "mean coordination number": {"bar": "missed, with an error in a change of 13% (15% among films), against a bar of 10% and 69% for predicting no change", "least_change_taken_as_resolved": "17%"}}}, "atoms_in_the_cell": {"Al": 4, "O": 67, "P": 2, "Si": 28}, "density_g_per_cm3": 2.241, "youngs_modulus_gpa": 61.984, "mean_coordination": 3.971, "mean_bond_length_angstrom": 1.63, "formation_energy_ev_per_atom": -2.923, "bulk_modulus_gpa": 43.826, "shear_modulus_gpa": 24.514, "failures": [], "structure_from_the_learned_potential": {"cubic_cell_side_angstrom": 11.456, "positions_angstrom": {"Al": [[10.784, 11.319, 9.665], [2.134, 7.655, 7.221], [4.036, 5.347, 3.313], [0.319, 3.639, 6.825]], "O": [[1.027, 5.528, 4.37], [7.703, 8.884, 0.679], [1.7, 6.337, 8.359], [9.945, 4.928, 4.161], [6.493, 9.871, 8.777], [7.471, 5.541, 4.09], [9.826, 1.251, 9.735], [8.159, 2.149, 0.079], [1.637, 8.008, 2.869], [2.44, 10.798, 10.255], [10.082, 3.562, 7.186], [8.363, 3.909, 2.155], [4.962, 0.324, 3.266], [3.151, 1.87, 10.327], [10.857, 7.5, 4.285], [0.636, 10.6, 1.414], [3.667, 11.389, 5.467], [10.378, 2.461, 1.535], [5.639, 7.266, 8.194], [9.893, 6.827, 11.065], [9.652, 5.577, 8.817], [5.038, 0.16, 9.929], [6.645, 7.619, 5.457], [2.911, 0.092, 7.865], [1.649, 3.767, 7.828], [5.502, 0.417, 7.336], [5.79, 5.35, 6.345], [2.681, 10.632, 3.157], [6.743, 6.503, 1.152], [5.248, 4.377, 2.617], [4.743, 9.353, 4.385], [2.269, 4.397, 10.242], [0.837, 1.135, 2.91], [10.557, 8.524, 1.516], [4.312, 8.72, 9.901], [0.867, 3.189, 5.222], [2.801, 5.904, 2.123], [0.47, 11.224, 8.468], [8.356, 5.727, 6.536], [8.035, 11.09, 10.779], [0.344, 10.017, 3.957], [6.013, 4.167, 0.081], [5.062, 8.521, 0.974], [3.022, 4.145, 4.212], [5.746, 2.039, 1.461], [1.456, 8.195, 5.647], [1.921, 9.04, 8.251], [9.365, 10.79, 1.515], [0.549, 6.46, 1.219], [7.283, 1.185, 9.026], [4.685, 6.802, 3.885], [4.015, 5.03, 8.316], [3.616, 6.957, 6.581], [10.688, 10.058, 10.786], [7.49, 5.844, 10.226], [0.969, 3.666, 2.78], [6.65, 11.086, 1.53], [4.437, 9.504, 7.314], [1.24, 2.492, 0.481], [9.493, 4.315, 11.213], [10.966, 5.729, 6.436], [4.807, 6.4, 10.909], [3.583, 3.464, 0.892], [6.694, 8.36, 3.031], [9.387, 6.284, 2.127], [4.035, 0.157, 0.791], [2.618, 7.752, 0.475]], "P": [[1.523, 4.065, 4.164], [1.922, 7.04, 1.694]], "Si": [[4.141, 11.074, 6.961], [9.099, 5.622, 10.324], [10.678, 10.009, 0.921], [6.554, 8.075, 1.475], [0.747, 8.468, 4.273], [7.059, 6.046, 5.606], [10.411, 6.999, 1.116], [3.632, 0.361, 10.675], [5.325, 0.525, 1.719], [0.488, 2.36, 1.893], [5.636, 8.024, 4.226], [7.931, 10.483, 0.801], [2.556, 3.106, 11.166], [4.024, 10.748, 4.048], [2.401, 4.93, 8.675], [10.968, 5.986, 4.817], [8.705, 5.174, 3.109], [9.091, 3.205, 0.871], [4.173, 7.857, 11.252], [8.322, 1.147, 10.269], [6.151, 0.042, 8.776], [1.14, 10.985, 2.898], [5.26, 8.804, 8.536], [5.15, 3.513, 1.298], [9.634, 5.111, 7.286], [4.738, 6.137, 7.349], [6.249, 5.723, 11.269], [1.92, 10.556, 8.69]]}}, "structure_relaxed_by_dft": {"cubic_cell_side_angstrom": 11.454, "positions_angstrom": {"Al": [[10.783, 11.319, 9.662], [2.132, 7.652, 7.214], [4.046, 5.345, 3.301], [0.31, 3.643, 6.824]], "O": [[1.027, 5.537, 4.352], [7.701, 8.876, 0.669], [1.704, 6.339, 8.351], [9.944, 4.929, 4.156], [6.49, 9.866, 8.782], [7.47, 5.557, 4.09], [9.827, 1.251, 9.746], [8.152, 2.141, 0.092], [1.631, 8.011, 2.861], [2.435, 10.79, 10.262], [10.07, 3.553, 7.18], [8.348, 3.912, 2.156], [4.955, 0.334, 3.27], [3.148, 1.868, 10.324], [10.848, 7.503, 4.284], [0.635, 10.604, 1.408], [3.656, 11.378, 5.469], [10.376, 2.476, 1.538], [5.641, 7.26, 8.198], [9.897, 6.829, 11.059], [9.656, 5.566, 8.814], [5.037, 0.156, 9.937], [6.644, 7.628, 5.468], [2.924, 0.084, 7.882], [1.637, 3.764, 7.834], [5.503, 0.412, 7.336], [5.793, 5.351, 6.35], [2.681, 10.627, 3.151], [6.747, 6.49, 1.149], [5.262, 4.382, 2.602], [4.749, 9.355, 4.369], [2.266, 4.4, 10.246], [0.835, 1.137, 2.906], [10.563, 8.526, 1.516], [4.304, 8.718, 9.899], [0.88, 3.214, 5.223], [2.809, 5.914, 2.126], [0.473, 11.229, 8.468], [8.361, 5.743, 6.534], [8.027, 11.085, 10.776], [0.346, 10.018, 3.954], [6.012, 4.158, 0.062], [5.06, 8.506, 0.981], [3.026, 4.159, 4.202], [5.748, 2.034, 1.455], [1.459, 8.18, 5.64], [1.923, 9.038, 8.242], [9.36, 10.787, 1.515], [0.551, 6.453, 1.23], [7.274, 1.191, 9.035], [4.696, 6.794, 3.89], [4.013, 5.025, 8.321], [3.619, 6.959, 6.584], [10.68, 10.057, 10.777], [7.49, 5.85, 10.216], [0.981, 3.669, 2.78], [6.637, 11.07, 1.526], [4.445, 9.495, 7.304], [1.24, 2.493, 0.483], [9.478, 4.316, 11.211], [10.975, 5.703, 6.43], [4.801, 6.395, 10.909], [3.584, 3.462, 0.892], [6.708, 8.348, 3.033], [9.385, 6.285, 2.123], [4.024, 0.159, 0.798], [2.611, 7.751, 0.481]], "P": [[1.528, 4.079, 4.157], [1.92, 7.037, 1.697]], "Si": [[4.141, 11.068, 6.959], [9.099, 5.626, 10.318], [10.675, 10.01, 0.917], [6.558, 8.062, 1.475], [0.744, 8.467, 4.27], [7.058, 6.052, 5.608], [10.411, 7.001, 1.115], [3.627, 0.359, 10.678], [5.32, 0.523, 1.72], [0.486, 2.366, 1.895], [5.642, 8.024, 4.227], [7.925, 10.476, 0.801], [2.552, 3.106, 11.164], [4.021, 10.746, 4.047], [2.397, 4.926, 8.678], [10.967, 5.988, 4.812], [8.698, 5.177, 3.108], [9.081, 3.207, 0.876], [4.163, 7.855, 11.252], [8.318, 1.147, 10.274], [6.148, 0.042, 8.782], [1.142, 10.985, 2.893], [5.257, 8.799, 8.536], [5.154, 3.509, 1.288], [9.627, 5.105, 7.282], [4.738, 6.132, 7.355], [6.247, 5.718, 11.257], [1.919, 10.549, 8.696]]}}, "run_times": ["melt and quench on the learned potential PET-MAD-S 1.6 (with VASP's single points, to correct its pressure), 6 runs (98 to 101 atoms): 2,520 to 8,027 s each on 4 vCPUs (AMD EPYC, Intel Xeon).", "r²SCAN+rVV10 relaxation in VASP, 6 runs (98 to 101 atoms): 279 to 580 s each on 16 vCPUs (AMD EPYC, Intel Xeon).", "r²SCAN response to a field in VASP, 4 runs (98 to 101 atoms): 1,241 to 2,748 s each on 16 vCPUs (AMD EPYC).", "r²SCAN response to a field in VASP (again, by damped steps, as the Born charges had missed their sum rule), 3 runs (98 to 101 atoms): 1,092 to 2,382 s each on 16 vCPUs (AMD EPYC, Intel Xeon).", "r²SCAN+rVV10 force constants in VASP, 4 runs (98 to 101 atoms): 527 to 631 s each on 16 vCPUs (AMD EPYC, Intel Xeon).", "r²SCAN+rVV10 elastic constants in VASP, 6 runs (98 to 101 atoms): 435 to 1,315 s each on 16 vCPUs (AMD EPYC, Intel Xeon).", "HSE06 levels in VASP, 4 runs (98 to 101 atoms): 152 to 173 s each on 16 vCPUs (AMD EPYC, Intel Xeon).", "r²SCAN optical spectrum in VASP, 4 runs (98 to 101 atoms): 356 to 642 s each on 16 vCPUs (AMD EPYC)."]}